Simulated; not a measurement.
{"formula": "Y3ZrZn2", "space_group": "P4/mmm", "property": "relaxed structure and formation energy", "method": {"name": "r²SCAN", "program": "dft", "known_error": "On alloys and other crystals with few anions or none in our tests, it missed measured formation enthalpies by 0.05 eV per atom and volumes by 1.5% on average. Its competing phases and elements may have used any of our builds. Put on one zero, their energies agreed within 0.13 meV per atom in nine of ten, but about one magnetic run in fifty ended in another state."}, "notes": ["A learned potential took the relaxation's first steps, and DFT finished it. No distortion of lower symmetry was looked for, except any that an order of spins or orbitals brings, so the crystal may be unstable against one.", "The hull is built from a list of measured and predicted phases of these elements, in the same method. Most of those were relaxed by a learned potential and then loosely by DFT, which in a few left the potential's cell as it was.", "In our tests the cohesive energies of 22 transition metals missed by 0.4 eV per atom on average, and a compound carries its elements' errors in proportion.", "The states at the Fermi level are averaged over about 0.1 eV.", "A label such as Y1 counts that element's sites, in the structure's order.", "The formation energy is relative to hcp Y (ferromagnetic in r²SCAN, unlike the real metal; the moments lower that metal by about 40 meV per Y atom), ω-Zr (lower in r²SCAN than its usual form) and hcp Zn.", "Our list of phases has no other structure of this formula, so none was compared.", "r²SCAN can give a metal moments that are too large, or that the real one lacks, and can choose the wrong order."], "values": {"formation_energy_eV_per_atom": -0.196, "energy_above_hull_meV_per_atom": 69, "cohesive_energy_eV_per_atom": 3.7, "band_gap_eV": 0.0, "states_at_fermi_level_per_eV_per_atom": 0.92, "unenhanced_sommerfeld_coefficient_mJ_per_K2_per_mol_of_atoms": 2.16, "density_g_per_cm3": 5.53, "volume_Å3_per_atom": 24.44, "magnetic_order": "antiferromagnetic", "kind_of_order_is_decided_in_this_method": true, "net_moment_μB_per_formula_unit": 0.0, "dimensions_of_bonding": 3, "is_polar": false, "nearest_neighbours_Å": {"Y–Zn": 3.08, "Y–Zr": 3.38}, "neighbours": {"Y1": "8 Zn at 3.08 Å and 6 Y (4 at 3.51 and 2 at 3.65 Å)", "Y2": "4 Zn at 3.09 Å, 4 Zr at 3.38 Å and 5 Y (4 at 3.51 and 1 at 3.65 Å)", "Zr": "8 Y at 3.38 Å and 4 Zr at 3.51 Å [cuboctahedron]", "Zn": "8 Y (4 at 3.08 and 4 at 3.09 Å)"}, "shortest_distances_of_other_pairs_Å": {"Zn–Zn": 3.51}, "lowest_mixture_of_other_formulas": [{"formula": "Y2Zn", "space_group": "Pnma", "share_of_atoms": 0.5, "formation_energy_eV_per_atom": -0.273, "structure_is_from": "OQMD"}, {"formula": "YZn", "space_group": "Pm-3m", "share_of_atoms": 0.333, "formation_energy_eV_per_atom": -0.385, "structure_is_from": "the Materials Project"}, {"formula": "Zr", "share_of_atoms": 0.167}], "energy_above_that_mixture_meV_per_atom": 69}, "structure": {"cell": {"a": 3.512, "c": 11.886}, "sites": [["Y", "1a", 0, 0, 0], ["Y", "2g", 0, 0, 0.307], ["Zr", "1d", 0.5, 0.5, 0.5], ["Zn", "2h", 0.5, 0.5, 0.1526]], "relaxed_in": "r²SCAN", "before_relaxation": {"source": "a calculated one from the Alexandria database", "space_group": "P4/mmm", "cell": {"a": 3.488, "c": 12.034}, "sites": [["Y", "1a", 0, 0, 0], ["Y", "2g", 0, 0, 0.3105], ["Zr", "1d", 0.5, 0.5, 0.5], ["Zn", "2h", 0.5, 0.5, 0.1521]]}}, "run_times": {"relaxation_and_ground_state": ["The learned potential PET-MAD, first guess at the structure, which DFT may not use (6 atoms): 10 s on 4 vCPUs (AMD EPYC).", "r²SCAN single point, 9 runs: from 9 s (6 atoms, 288 k-points, light settings) to 27 s (12 atoms, 144 k-points, spin-polarised, light settings) on 4 vCPUs (AMD EPYC), summing to 2.2 min.", "r²SCAN single point, 4 runs (12 atoms, spin-polarised): from 9 s (144 k-points, light settings) to 20 s (294 k-points) on 16 vCPUs (AMD EPYC), summing to 51 s.", "r²SCAN relaxation, 6 runs: from 7 s (6 atoms, 588 k-points, 4 steps) to 20 s (12 atoms, 128 k-points, spin-polarised, 5 steps) on 16 vCPUs (AMD EPYC), summing to 81 s.", "r²SCAN single point with band energies (12 atoms, 294 k-points, bands at 102 k-points, spin-polarised): 32 s on 16 vCPUs (AMD EPYC).", "Together these used 53 vCPU-minutes."]}}